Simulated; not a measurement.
{"material": "A free film of rutile (P4₂/mnm) GeO2 with (110) faces, 4 layers of cations thick, at -2% biaxial strain, bare", "series": ["A free film of rutile (P4₂/mnm) GeO2 with (110) faces, 4 layers of cations thick, bare. What changes is the strain.", "A free film of a compound in the phase rutile (P4₂/mnm) with (110) faces, 4 layers of cations thick, at -2% biaxial strain, bare. What changes is the compound."], "method": "Plane-wave PAW DFT in VASP 6.6.1, with static nuclei and a 600 eV cutoff, on a neutral periodic film of Ge8O16 with 14 Å of vacuum and a dipole correction. It was cut from the crystal's r²SCAN+rVV10 structure (indexed on a cell of 4.404, 4.404 and 2.875 Å at 90.0°, 90.0° and 90.0°), with a face of 2.817 × 6.104 Å at 90.0°. Energies are on a 3×3 k-mesh that is shifted off Γ. Levels are on a 6×4 one with Γ, which can miss a band's edge, and so are HSE06's energies, as differences from r²SCAN+rVV10's. One-shot HSE06 is HSE06's energy and levels on r²SCAN+rVV10's orbitals, without self-consistency. There is no vibrational energy, substrate or electrode. The learned potential PET-MAD, with an electrostatic term of ours, relaxed 139 arrangements of a face on 1 cut between the layers of cations, with the inside held, and then 10 whole films. With its steps, r²SCAN+rVV10 relaxed 1 structure. No larger cell was searched, and no other phase unless the film fell into it. Every atom was free, with no symmetry. The other functionals' values are single points on that structure and on its crystal's. By our own marks, a film keeps its phase if at most a twentieth of its middle layers' bonds break, as few are new, and as vectors they lie within 0.35 Å of the crystal's on average. A bond that moves by over 1.2 Å counts as broken.", "known_errors": ["r²SCAN+rVV10's bare surface energies, as means over Wulff shapes, against 17 measured on oxides, nearly all by calorimetry on powders: 28% off on average (our mark is 25%), and 7 are too large in size; the changes between them are 79% off (mark 50%), and 37 of 49 go the right way. This missed our marks. The measurements disagree too: monoclinic ZrO2 has 3.45 J/m² by its heat of solution (Radha et al., 2009), and 1.93 by that of adsorbing water (Drazin and Castro, 2015).", "r²SCAN+rVV10's shifts of the outer atoms, against 18 from diffraction on TiO2, Al2O3, MgO and ZnO: 64% off on average (our mark is 40%), and 12 are too large in size; 16 of 18 have the right sign. This missed our marks.", "The crystals' ionisation energies in HSE06, one-shot or self-consistent, against 9 from photoemission on oxides and GaN: 7% off on average (our mark is 10%), and 3 are too large in size; the changes between them are 71% off (mark 50%), and 24 of 27 go the right way. This missed our marks.", "A search with twice the effort, from another seed, found a lower form, by over 0.02 J/m², in 0 of 40 bare films that keep their phase. The largest gain was 0.00 J/m², or 0% of their mean surface energy.", "The records give the forms so found, but a film with no such start may have missed as much.", "In PBEsol, Quantum ESPRESSO's energies for each area differ from VASP's by 1.1% on average, in 82 of our bare films.", "On average over the 15 of our bare GeO2 films that had both, one-shot HSE06 differs from self-consistent HSE06 by 0.5% in the energy for each area, +0.01 eV (+0.1%) in the ionisation energy and -0.02 eV (-0.6%) in the gap."], "thickness_at_the_crystal's_density_nm": 1.25, "r²SCAN+rVV10_phase": "Of the 30 bonds that its middle has as cut, it has broken 0, and it has made 0 new. As vectors they lie 0.11 Å from the crystal's. The coordination there is 5.9. So it keeps its phase.", "energies": {"about": "The film's energy over that of its crystal under the same strain, for the area of its two faces, so it's their mean.", "surface_energy_J_per_m2": {"r²SCAN+rVV10": 1.397, "r²SCAN": 1.118, "PBEsol": 0.955, "LDA": 1.249, "one-shot HSE06": 0.981, "spread_as_percent_of_the_main_value": 32}, "the_compound's_usual_phase": "rutile (P4₂/mnm)", "the_film's_energy_over_that_phase's_crystal_meV_per_cation": {"r²SCAN+rVV10": 427.2, "r²SCAN": 361.7, "PBEsol": 324.6, "LDA": 365.7, "one-shot HSE06": 306.1}, "its_own_crystal's_part_of_that_meV_per_cation": {"r²SCAN+rVV10": 52.5, "r²SCAN": 61.7, "PBEsol": 68.3, "LDA": 30.4, "one-shot HSE06": 42.8}}, "r²SCAN+rVV10_stress": {"about": "The film's stress beyond its crystal's, as the mean of its two faces. It's positive where a face would shrink, and x is along the cell's first axis.", "surface_stress_N_per_m": {"xx": 4.89, "yy": -0.01, "xy": 0.0}, "the_crystal's_own_GPa": {"xx": -15.4, "yy": -15.85, "xy": 0.0}}, "levels_eV": {"the_top's_vacuum_over_the_bottom's": {"r²SCAN+rVV10": 0.0, "r²SCAN": 0.0, "PBEsol": 0.0, "LDA": 0.0}, "about_the_edges": "Against the vacuum beside each face. The film's own edges are its last filled and first empty levels, wherever in the film they lie. The crystal's edges are those of the bulk, placed by the mean potential at the middle layers' cations, so they leave out surface states and confinement.", "the_film's_own_edges": {"r²SCAN+rVV10": {"top": {"ionisation_energy": 8.38, "electron_affinity": 5.8}, "bottom": {"ionisation_energy": 8.38, "electron_affinity": 5.8}, "gap": 2.58}, "one-shot HSE06": {"top": {"ionisation_energy": 9.28, "electron_affinity": 5.47}, "bottom": {"ionisation_energy": 9.28, "electron_affinity": 5.47}, "gap": 3.81}}, "the_crystal's_edges": {"r²SCAN+rVV10": {"top": {"ionisation_energy": 8.78, "electron_affinity": 5.78}, "bottom": {"ionisation_energy": 8.78, "electron_affinity": 5.78}, "gap": 3.0}, "one-shot HSE06": {"top": {"ionisation_energy": 9.67, "electron_affinity": 5.43}, "bottom": {"ionisation_energy": 9.67, "electron_affinity": 5.43}, "gap": 4.24}}}, "r²SCAN+rVV10_structure": {"about": "Coordinations are Hoppe's effective ones, with their weighted bond lengths. An anion's charge is Bader's, with its hydrogens'. A face's anions are those down to 1.2 Å under its outer layer of cations.", "space_group_within_0.05_A": "Pmma", "its_cut_leaves_two_like_faces": true, "the_crystal": {"coordination": 6.0, "bond_A": 1.864, "bader_charge_e": 2.62, "anions": ["4 O on 3 cations at 1.87 Å, -1.31 e"]}, "layers_of_cations_from_the_top": {"coordination": [5.3, 5.9, 5.9, 5.3], "bond_A": [1.85, 1.865, 1.865, 1.85], "bader_charge_e": [2.54, 2.61, 2.61, 2.54]}, "spacings_between_them_A": [3.152, 3.172, 3.152], "their_changes_from_the_crystal's_percent": [0.5, 1.2, 0.5], "each_face's_anions_and_any_foreign_ones_inside": {"top": ["1 O on 2 cations at 1.78 Å, -1.23 e", "3 O on 3 cations at 1.89 Å, -1.28 e"], "bottom": ["1 O on 2 cations at 1.78 Å, -1.23 e", "3 O on 3 cations at 1.89 Å, -1.28 e"]}, "cell_A": [[2.817, 0.0, 0.0], [0.0, 6.104, 0.0], [0.0, 0.0, 26.1]], "fractional_positions": {"O": "0.0023 0.9973 0.7315; 0.5025 0.6842 0.6855; 0.5025 0.3100 0.6854; 0.0025 0.9972 0.6367; 0.0026 0.4978 0.6044; 0.5027 0.1942 0.5610; 0.5027 0.8013 0.5610; 0.0027 0.4979 0.5106; 0.0027 0.9977 0.4894; 0.5027 0.3013 0.4390; 0.5027 0.6942 0.4390; 0.0025 0.9978 0.3956; 0.0024 0.4976 0.3633; 0.5022 0.1846 0.3146; 0.5022 0.8104 0.3145; 0.0020 0.4972 0.2685", "Ge": "0.5023 0.9970 0.6899; 0.0025 0.4971 0.6732; 0.0028 0.9977 0.5660; 0.5027 0.4978 0.5556; 0.5026 0.9978 0.4444; 0.0027 0.4977 0.4340; 0.0022 0.9974 0.3268; 0.5020 0.4974 0.3101"}}, "run_times": ["a crystal's r²SCAN+rVV10 relaxation in VASP, with steps from PET-MAD, 2 runs (6 atoms): 347 to 576 s each on 16 vCPUs (AMD EPYC).", "a search of the faces with the learned potential PET-MAD, 2 runs (24 atoms): 112 to 113 s each on 16 vCPUs (AMD EPYC, Intel Xeon).", "a film's r²SCAN+rVV10 relaxation in VASP, with steps from PET-MAD (24 atoms): 501 s on 16 vCPUs (AMD EPYC).", "a film's single points in VASP, in r²SCAN+rVV10, r²SCAN, PBEsol and the LDA, with Bader's charges by critic2 (24 atoms): 684 s on 16 vCPUs (AMD EPYC).", "a film's one-shot HSE06 single point in VASP, after one in r²SCAN+rVV10 (24 atoms): 1,104 s on 16 vCPUs (AMD EPYC).", "a crystal's single points in VASP, in r²SCAN+rVV10, r²SCAN, PBEsol and the LDA, with Bader's charges by critic2, 2 runs (6 atoms): 170 to 192 s each on 8 vCPUs (AMD EPYC, Intel Xeon).", "a crystal's one-shot HSE06 single point in VASP, after one in r²SCAN+rVV10, 3 runs (6 atoms): 287 to 471 s each on 16 vCPUs (AMD EPYC, Intel Xeon).", "a crystal's single points in VASP, in r²SCAN+rVV10, r²SCAN, PBEsol and the LDA, with Bader's charges by critic2 (6 atoms): 267 s on 16 vCPUs (AMD EPYC)."]}